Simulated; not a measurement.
{"formula": "MgIrB4", "space_group": "Pbam", "property": "orbital make-up of the electronic states", "method": {"name": "r²SCAN, with Löwdin's projections of the states", "program": "our DFT code", "known_error": "In our tests on 61 crystals, our DFT code and VASP agreed within 0.05 eV on a centre and 1 point on a share nine times in ten, but another choice of orbitals often changes a share by 10 to 60% of itself, and typically moves a centre by 0.1 eV, or by 0.3 for an early metal's d and 0.7 for a metal's p."}, "notes": ["Our DFT code projects the states on free atoms' orbitals, made orthogonal by Löwdin's method, and our own script averages over energy, so counts and shares are approximate.", "A shell's centre is the mean energy of the middle 80% of its filled states, over all its element's atoms, and its marks are the means around their 10% and 90% points. Its count includes its share of the bonds, so a formally empty shell has one too.", "Energies are from the Fermi level, and states are counted down to −12 eV, or −17 for B 2p. A shell may have gaps between its marks, so its centre is a mean and needn't be a level. Weight in a distant band can pull a mark far out, and the centre too.", "Densities of states are of both spins, and are converged to about 5%, except beside narrow peaks and in dips. Those at the Fermi level are averaged over about 0.1 eV, so beside a steep edge they take in its tail.", "The rest of the states lies in shells that aren't named, such as most elements' outer s, or in no orbital, as between the atoms. Most metals' empty p shells aren't projected on, so their neighbours' counts and shares take in part of that weight.", "These states are calculated without spin–orbit coupling, which would split Ir 5d."], "values": {"filled_shells": {"Ir 5d": {"electrons_per_atom": 7.7, "centre_eV": -4.47, "lower_mark_eV": -8.2, "upper_mark_eV": -1.6}, "B 2p": {"electrons_per_atom": 2.7, "centre_eV": -5.46, "lower_mark_eV": -10.6, "upper_mark_eV": -1.8}}, "states_at_the_fermi_level_per_eV_per_atom": 0.11, "mean_states_per_eV_per_atom_in_ranges_from_the_fermi_level": {"−1.5 to 0 eV": 0.17, "−0.3 to 0 eV": 0.093, "0 to 0.3 eV": 0.2, "0 to 1.5 eV": 0.17}, "shares_at_the_fermi_level_percent": {"B 2p": 56, "Ir 5d": 38, "the rest": 6}, "states_at_the_fermi_level_per_eV_per_atom_of_its_element": {"Ir 5d": 0.26, "B 2p": 0.097}}, "structure": {"cell": {"a": 5.869, "b": 11.279, "c": 3.438}, "sites": [["Mg", "4g", 0.1285, 0.1505, 0], ["Ir", "4g", 0.1506, 0.4031, 0], ["B", "4h", 0.0202, 0.6943, 0.5], ["B", "4h", 0.1143, 0.5497, 0.5], ["B", "4h", 0.1335, 0.9729, 0.5], ["B", "4h", 0.1994, 0.8134, 0.5]], "relaxed_in": "r²SCAN", "starting_structure": "a calculated one from the Alexandria database"}, "ground_state": {"method": "r²SCAN", "program": "our DFT code", "energy_above_hull_meV_per_atom": 58, "magnetic_order": "none"}, "notes_on_the_results": {"notes": ["Within 1.5 eV of the Fermi level the density of states, per eV and atom and averaged over about 0.1 eV, is highest (0.39) at −1.25 eV. Within 1.5 eV of the Fermi level it is lowest (0.071) at +0.85 eV."]}, "run_times": {"this_property": ["Our DFT code, r²SCAN single point with density of states (24 atoms, 240 k-points, 1,254-point k-mesh for the density of states): 38 s on 16 vCPUs (AMD EPYC)."]}}